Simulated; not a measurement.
{"formula": "Rb2LiUS4", "space_group": "P2/m", "property": "relaxed structure and formation energy", "method": {"name": "r²SCAN+rVV10", "program": "dft", "known_error": "On compounds of Pa to Cm in our tests, with or without rVV10, it missed over 50 measured formation enthalpies by 0.07 to 0.08 eV per atom and 147 volumes by 2.2% on average. Its competing phases and elements may have used any of our builds. Put on one zero, their energies agreed within 0.13 meV per atom in nine of ten, but about one magnetic run in fifty ended in another state."}, "notes": ["A learned potential took the relaxation's first steps, and DFT finished it. No distortion of lower symmetry was looked for, except any that an order of spins or orbitals brings, so the crystal may be unstable against one.", "The values with spin–orbit coupling rest on a further run, with no atom moved and the spins started along c. All the others leave it out. With Pa to Cm we haven't tested the coupling's effect on the formation energy against measurement, and it can differ much between functionals and between programs.", "The hull is built from a list of measured and predicted phases of these elements, in the same method. Most of those were relaxed by a learned potential and then loosely by DFT, which in a few left the potential's cell as it was.", "In our tests the cohesive energies of Th to Cm missed by up to 1 eV per atom.", "A label such as Rb1 counts that element's sites, in the structure's order.", "The formation energy is relative to bcc Rb, bcc Li, α-U and orthorhombic S₈.", "Our list of phases has no other structure of this formula, so none was compared.", "A partly filled 5f shell has several states in r²SCAN, and a calculation can end in one that is up to 0.1 eV per atom above the lowest, with another gap and another ranking of the magnetic orders.", "The moments on uranium are the spins alone, without the orbital moment, which opposes the spin and is usually as large or larger. The real moments on uranium, and their order, may be quite different, or they may vanish.", "Uranium has no stable isotope, so this crystal is radioactive.", "Its gap is called direct or indirect in the zone of the magnetic cell, which is twice as large as the crystal's primitive cell and folds its bands. r²SCAN puts the filled 5f levels of uranium too high and the empty ones too low, so the real gap may be much wider than r²SCAN's.", "With spin–orbit coupling a gap in r²SCAN+rVV10 is usually too narrow, so it needn't be nearer the real one than the gap without.", "r²SCAN+rVV10 can choose the wrong magnetic order, or give one to a crystal that really has none."], "values": {"formation_energy_eV_per_atom": -1.568, "energy_above_hull_meV_per_atom": 31, "cohesive_energy_eV_per_atom": 4.27, "band_gap_eV": 1.11, "gap_is_direct": true, "least_direct_gap_eV": 1.11, "density_g_per_cm3": 4.36, "volume_Å3_per_atom": 25.9, "magnetic_order": "antiferromagnetic", "kind_of_order_is_decided_in_this_method": true, "net_moment_μB_per_formula_unit": 0.0, "formation_energy_with_spin_orbit_eV_per_atom": -1.579, "band_gap_with_spin_orbit_eV": 0.81, "dimensions_of_bonding": 3, "is_polar": false, "nearest_neighbours_Å": {"U–S": 2.53, "Li–S": 2.68, "Rb–S": 3.24}, "neighbours": {"Rb1": "6 S (4 at 3.33 and 2 at 3.36 Å) [RbS₆ octahedron, angles 76 to 104°]", "Rb2": "6 S (2 at 3.24 and 4 at 3.25 Å)", "Li": "6 S (2 at 2.68 and 4 at 2.80 Å) [LiS₆ octahedron, angles 83 to 97°]", "U": "6 S (2 at 2.53 and 4 at 2.71 Å) [US₆ octahedron, angles 81 to 99°]", "S1": "1 U at 2.53 Å, 2 Li at 2.80 Å and 3 Rb (2 at 3.25 and 1 at 3.36 Å)", "S2": "1 Li at 2.68 Å, 2 U at 2.71 Å and 3 Rb (1 at 3.24 and 2 at 3.33 Å)"}, "shortest_distances_of_other_pairs_Å": {"Rb–Rb": 3.93, "Li–U": 3.93}, "lowest_mixture_of_other_formulas": [{"formula": "Rb2Li2US4", "space_group": "C2/m", "share_of_atoms": 0.562, "formation_energy_eV_per_atom": -1.668, "structure_is_from": "Alexandria"}, {"formula": "RbUS3", "space_group": "Pm-3m", "share_of_atoms": 0.195, "formation_energy_eV_per_atom": -1.635, "structure_is_from": "Alexandria"}, {"formula": "Rb3US4", "space_group": "P2/c", "share_of_atoms": 0.188, "formation_energy_eV_per_atom": -1.603, "structure_is_from": "Alexandria"}, {"formula": "Rb2S5", "space_group": "P2_12_12_1", "share_of_atoms": 0.055, "formation_energy_eV_per_atom": -0.74, "structure_is_from": "the Materials Project"}], "energy_above_that_mixture_meV_per_atom": 31}, "structure": {"cell": {"a": 6.699, "b": 4.113, "c": 7.864, "beta": 107.01}, "sites": [["Rb", "1a", 0, 0, 0], ["Rb", "1e", 0.5, 0.5, 0], ["Li", "1f", 0, 0.5, 0.5], ["U", "1g", 0.5, 0, 0.5], ["S", "2m", 0.2535, 0, 0.6891], ["S", "2n", 0.2766, 0.5, 0.3134]], "relaxed_in": "r²SCAN+rVV10", "before_relaxation": {"source": "a calculated one from the Alexandria database", "space_group": "P2/m", "cell": {"a": 6.854, "b": 4.127, "c": 7.917, "beta": 106.93}, "sites": [["Rb", "1a", 0, 0, 0], ["Rb", "1e", 0.5, 0.5, 0], ["Li", "1f", 0, 0.5, 0.5], ["U", "1g", 0.5, 0, 0.5], ["S", "2m", 0.255, 0, 0.6862], ["S", "2n", 0.2815, 0.5, 0.3145]]}}, "notes_on_the_results": {"notes": ["Through its 6 S, Li shares edges with 2 Li and 4 U. Through its 6 S, U shares edges with 4 Li and 2 U. That count leaves out Rb."]}, "run_times": {"relaxation_and_ground_state": ["The learned potential PET-OMat, first guess at the structure, which DFT may not use (8 atoms): 10 s on 4 vCPUs (AMD EPYC).", "r²SCAN+rVV10 single point, 9 runs (8 atoms): from 9 s (60 k-points, light settings) to 22 s (72 k-points, spin-polarised, light settings) on 4 vCPUs (Intel Xeon), summing to 2.6 min.", "r²SCAN+rVV10 single point, 11 runs (spin-polarised): from 5 s to 19 s (both of those: 16 atoms, 36 k-points, light settings) on 16 vCPUs, summing to 2.0 min.", "r²SCAN+rVV10 relaxation (8 atoms, 96 k-points, spin-polarised, 6 steps): 35 s on 16 vCPUs (AMD EPYC).", "r²SCAN+rVV10 single point with band energies, 3 runs (16 atoms, spin-polarised): from 6 s (24 k-points, bands at 10 k-points) to 36 s (105 k-points, bands at 44 k-points) on 16 vCPUs, summing to 71 s.", "r²SCAN+rVV10+SOC single point with band energies, 2 runs (16 atoms, 24 k-points): 28 s (with a search for the band edges over many further k-points) and 44 s (bands at 10 k-points) on 16 vCPUs.", "Together these used 91 vCPU-minutes."]}}